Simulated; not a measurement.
{"formula": "InSb", "space_group": "F-43m", "property": "point defect", "of": {"defect": "Zn on In's site"}, "method": {"name": "r²SCAN+rVV10 supercell at one k-point, searched from several starting structures in PBEsol, corrected for its size, and set against HSE06's band edges, with the energies of the states that are stable or nearly so from a larger supercell of 128 atoms", "program": "VASP 6.6.1, with our DFT code for the band edges and the permittivity, and pydefect 0.10.1 for the correction", "known_error": "Twenty-four acceptors' levels were 0.26 eV from measured ones on average, and mostly too deep; formation energies were 0.5 eV off for Schottky and Frenkel pairs, nearly all in halides, and a like calculation of neutral oxygen vacancies was 0.8 eV off; those tests had no larger supercell, with which 21 acceptors' error fell from 0.22 to 0.16 eV."}, "notes": ["Charges from +1 to −1 were calculated, in a supercell of 54 atoms whose images lie 13.8 Å apart. There, at one mean-value k-point, away from Γ, VASP relaxed six defect structures with PBEsol, and then, with r²SCAN+rVV10, the best at each charge that the defect held. A relaxation stops, often at its first step in the second functional, once it is predicted to gain under 4 meV more in the first or 8 meV in the second, and that gain is counted. One that runs out of steps may have up to 50 meV left. The size correction (after Kumagai and Oba) uses a static permittivity of 16.0, from our DFT code's perturbation theory with r²SCAN. That functional gives this crystal a direct gap of only 0.12 eV, so the permittivity is a rough one, from a coarse k-mesh that avoids the points of high symmetry.", "Only the nearest neighbours are listed, so longer bonds may be left out.", "The remaining notes are on the crystal's structure and ground state.", "With spin–orbit coupling a gap in r²SCAN+rVV10 is usually too narrow, so it needn't be nearer the real one than the gap without."], "caution": "The crystal's structure or ground state is in some doubt; see the notes after the results.", "values": {"host_band_gap_eV": 0.36, "stable_charges": [0, -1], "transition_levels": [{"charges": "0/-1", "above_valence_band_eV": 0.02, "below_conduction_band_eV": 0.35, "kind": "shallow acceptor"}], "formation_energy_with_fermi_level_at_valence_band_top_eV": {"0": 0.34, "-1": 0.36}, "formation_energy_with_fermi_level_in_mid_gap_eV": 0.18, "growth_for_these_energies": {"favours_the_defect": "most", "chemical_potentials_from_elements_at_0_K_eV": {"Zn": -0.05, "In": -0.34}, "in_equilibrium_with": ["solid ZnSb from the Materials Project"]}}, "measured": ["Measured on InSb (F-43m): defect level above the valence band 10 meV (for Zn, acceptor).", "Measured on InSb (F-43m): defect level above the valence band 9.1 meV (for Zn, acceptor, In site, far-infrared absorption).", "Measured on InSb (F-43m): defect level above the valence band 8 meV (for Zn, acceptor).", "Measured on InSb (F-43m): defect level above the valence band 0.0091 eV (for Zn, acceptor)."], "structure": {"cell": {"a": 6.521}, "sites": [["In", "4a", 0, 0, 0], ["Sb", "4c", 0.25, 0.25, 0.25]], "relaxed_in": "r²SCAN+rVV10", "starting_structure": "a measured one from the Crystallography Open Database"}, "ground_state": {"method": "r²SCAN+rVV10", "program": "our DFT code", "energy_above_hull_meV_per_atom": 0, "magnetic_order": "none"}, "notes_on_the_results": {"notes": ["Aligned by the mean electrostatic potential, HSE06's valence-band top lies 0.13 eV below r²SCAN+rVV10's, and its conduction-band bottom 0.13 eV above r²SCAN+rVV10's, whose gap is 0.11 eV with the supercell's settings. Spin–orbit coupling is left out, and may narrow that gap by up to a few tenths of an eV. Unless it is said below, a deep level stays put while those edges move, so its depth changes by that edge's shift.", "With r²SCAN+rVV10, VASP also relaxed the states that are stable or nearly so in a larger supercell, of 128 atoms whose images lie 18.4 Å apart, and corrected them likewise. That changed their energies by 0.00 eV at −1. The results include those changes, while the structures and any other state's energy are the first cell's. Counting from the valence-band top, the first cell alone gave (0/−1) shallow, about 0.016 eV from the valence-band top by a hydrogen-like model.", "The level (0/−1) is shallow: no deeper state of its hole was found by a search that began in PBEsol, and a hydrogen-like model with a calculated band mass of 0.31 free-electron masses binds it by roughly 0.016 eV.", "At a charge of −1, it has 4 Sb at 2.64 Å, where In had 4 Sb at 2.82 Å.", "The remaining notes are on the crystal's structure and ground state.", "In r²SCAN+rVV10, a gap as narrow as this crystal's is often half the real one, or less."]}, "run_times": {"this_property": ["Our DFT code, r²SCAN single point, 2 runs (2 atoms): 3 s (8×8×8 k-mesh) and 7 s (5×5×5 k-mesh) on 4 vCPUs (Intel Xeon).", "Our DFT code, r²SCAN single point with band energies, 4 runs (2 atoms, 7×7×7 k-mesh): from 4 s (bands at 4 k-points) to 12 s (bands at 2 k-points) on 4 vCPUs (Intel Xeon), summing to 30 s.", "Our DFT code, HSE06 single point (2 atoms, 6×6×6 k-mesh): 5 s on 16 vCPUs (Intel Xeon).", "Our DFT code, HSE06 single point with band energies, 3 runs (2 atoms, 6×6×6 k-mesh, bands at 2 k-points): 9 to 46 s each on 16 vCPUs (Intel Xeon), summing to 65 s.", "Our DFT code, r²SCAN DFPT permittivity and Born charges with their ground state (2 atoms, 5×5×5 k-mesh): 37 s on 4 vCPUs (Intel Xeon).", "Our DFT code, r²SCAN DFPT Γ-point phonons with their ground state (2 atoms, 5×5×5 k-mesh): 40 s on 4 vCPUs (Intel Xeon).", "pydefect, finite-size charge corrections, 6 runs: 2 to 3 s each on 4 vCPUs (AMD EPYC), summing to 14 s.", "Its runs, timed or not, include those on the perfect crystal, and any on an element, but not those behind its hull of competing phases."]}}